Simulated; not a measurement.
{"formula": "HgCl", "space_group": "I4/mmm", "property": "relaxed structure and ground state", "method": {"name": "LAK", "program": "VASP 6.6.1", "in_general": "The crystal is relaxed with density functional theory in VASP, a plane-wave PAW code, using LAK, a meta-GGA functional, with spin. DFT starts from a learned potential's guess (PET-MAD or PET-OMat) where that lies near the starting structure, and from the starting structure too where the guess goes far. A few collinear magnetic orders are tried wherever a moment survives, and the relaxation keeps the starting symmetry unless such an order lowers it. All this is at 0 K, for perfectly ordered crystals, without zero-point energy, spin–orbit coupling, a Hubbard U or long-range dispersion forces. VASP gives the energies, forces and stresses, and our own optimiser moves the atoms and the cell, with the stress corrected for the finite cutoff."}, "values": {"volume_Å3_per_atom": 29.4, "density_g_per_cm3": 6.67, "formation_energy_eV_per_atom": -0.696, "band_gap_eV": 2.84, "least_direct_gap_eV": 3.38, "magnetic_order": "none"}, "structure": {"cell": {"a": 4.591, "c": 11.162}, "sites": [["Hg", "4e", 0, 0, 0.1166], ["Cl", "4e", 0, 0, 0.3386]], "relaxed_in": "LAK", "starting_structure": "a measured one from the Crystallography Open Database", "before_relaxation": {"space_group": "I4/mmm", "cell": {"a": 4.479, "c": 10.905}, "sites": [["Hg", "4e", 0, 0, 0.119], ["Cl", "4e", 0, 0, 0.3356]]}}, "measured": ["Measured at an unlisted temperature: a = 4.479 Å and c = 10.905 Å (Calos et al., Zeitschrift für Kristallographie 187, 305, 1989; COD 9008395). The relaxed volume is 7.5% larger. In the measured cell, the relaxed fractional coordinates put every atom within 0.04 Å of its measured place."], "notes_on_the_results": {"notes": ["Relaxed HgCl: space group I4/mmm, 4 atoms in the primitive cell, 29.40 Å³ per atom, 6.67 g/cm³", "Neighbours: Hg has 1 Cl at 2.48 Å and 1 Hg at 2.60 Å (Cl–Hg–Hg 180°) [4 more Cl at 3.28 Å]. Cl has 1 Hg at 2.48 Å.", "The strongest bonds, judged by their lengths, form separate Hg₂Cl₂ groups, and the shortest contact between those is Hg–Cl at 3.28 Å.", "Formation energy: −0.696 eV per atom, from fcc Hg (space group Fm-3m, not its usual form) and Cl₂ molecules.", "Magnetism: no moments survive from a start with parallel spins.", "Band gap (LAK): 2.84 eV, indirect, from the zone-boundary point k = (0.5, 0, 0.5) to a point near k = (0.02, 0.02, 0.66). The least direct gap is 3.38 eV, at a point near k = (0, 0, 0.81). Here k is in the reciprocal axes of the conventional cell."]}, "run_times": {"this_calculation": ["VASP, LAK single point (4 atoms, 75 k-points, spin-polarised, light settings): 45 s on 4 vCPUs (AMD EPYC).", "The learned potential PET-OMat, finite-difference Hessian to precondition DFT's relaxation, 2 runs (4 atoms): 9 to 12 s each on 4 vCPUs.", "VASP, LAK relaxation, 2 runs (4 atoms): 1.7 min (75 k-points, 4 steps) and 2.2 min (200 k-points, 3 steps) on 4 vCPUs (AMD EPYC).", "VASP, LAK single point with band energies (4 atoms, 75 k-points, bands at 130 k-points): 3.0 min on 4 vCPUs (AMD EPYC).", "Together these used 32 vCPU-minutes."]}}